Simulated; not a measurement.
{"formula": "Na2MnUSe4", "space_group": "P2/m", "property": "refractive index and optical absorption", "method": {"name": "r²SCAN by independent particles, moved to HSE06's gap, without excitons, local fields, phonons or spin–orbit coupling", "program": "dft", "known_error": "We have no test on magnets, and in our tests on 54 other crystals with direct gaps over 1.2 eV, it missed the refractive index measured below the gap by 3% on average."}, "notes": ["Spin–orbit coupling, which is left out, splits a partly filled f shell, and may change the gap and this spectrum markedly.", "HSE06 can hold up moments and open a false gap in a compound that is really a metal, as many with one d electron or a mixed valence are.", "The onsets share the error of HSE06's gap. We have no test on such magnets, and in our tests on four magnetic dioxides of actinides HSE06 missed the measured gap by 0.3 eV on average.", "Coordinates of k are in the reciprocal axes of the conventional cell.", "The remaining notes are on the crystal's structure and ground state.", "A partly filled 5f shell has several states in r²SCAN, and a calculation can end in one that is up to 0.1 eV per atom above the lowest, with another gap and another ranking of the magnetic orders.", "The ground state's moments on uranium are the spins alone, without the orbital moments that spin–orbit coupling brings. The real moments on uranium, and their order, may be quite different, or they may vanish.", "r²SCAN puts the filled 5f levels of uranium too high and the empty ones too low, so the real gap may be much wider than r²SCAN's.", "r²SCAN can choose the wrong magnetic order, or give one to a crystal that really has none."], "caution": "Some of these results are doubtful; see the notes after them.", "structure": {"cell": {"a": 6.898, "b": 4.11, "c": 7.308, "beta": 108.69}, "sites": [["Na", "1a", 0, 0, 0], ["Na", "1e", 0.5, 0.5, 0], ["Mn", "1f", 0, 0.5, 0.5], ["U", "1g", 0.5, 0, 0.5], ["Se", "2m", 0.2338, 0, 0.7184], ["Se", "2n", 0.2493, 0.5, 0.2669]], "relaxed_in": "r²SCAN", "starting_structure": "a calculated one from the Alexandria database"}, "values": {"refractive_index_at_long_wavelengths": 2.39, "electronic_permittivity": 5.69, "refractive_index_at_589_nm": 2.6, "refractive_index_at_589_nm_by_polarisation": {"at 29° from c": 2.35, "at 10° from a": 2.69, "along b": 2.74}, "birefringence_at_long_wavelengths": 0.225, "birefringence_at_589_nm": 0.382, "abbe_number": null, "onset_of_direct_absorption_at_1_per_μm_eV": 2.39, "onset_above_band_gap_eV": 0.39, "onset_of_direct_absorption_at_10_per_μm_eV": 2.8, "direct_absorption_at_589_nm_per_μm": 0, "efficiency_of_an_ideal_solar_cell_0.5_μm_thick_by_direct_absorption_percent": 12.6}, "ground_state": {"method": "r²SCAN", "program": "dft", "energy_above_hull_meV_per_atom": 28, "magnetic_order": "ferromagnetic"}, "notes_on_the_results": {"notes": ["Every transition is moved up by 1.51 eV, which makes the least direct gap 2.15 eV, as in HSE06. The band gap in HSE06 is 2.01 eV, and without phonons nothing is absorbed between the two.", "The transition across r²SCAN's least direct gap, at the zone-boundary point k = (0.5, 0, −0.5), is forbidden or nearly so: its Kane energy 2|p|²/m is under 0.01 eV. The first transition at that point whose mean Kane energy is 1 eV or more lies 2.66 eV higher.", "The polarisations' onsets lie close together: their spread, from where one reaches 1 per μm to where all do, is 0.06 eV.", "Up to 9 eV, the mean ε₂, smoothed by 0.1 eV, has peaks of 4.3 at 3.0 eV and 7.2 at 5.1 eV.", "The mean index rises by 0.2641 from 656 to 486 nm, for an Abbe number of 6.1, which doesn't count, since the crystal absorbs at or near those wavelengths.", "Sunlight (AM1.5G) offers 14.4 mA/cm² above the band gap of 2.01 eV, of which a film 500 nm thick on a mirror, with no reflection at its front, absorbs 8.1 by direct transitions. With only the radiative loss of a perfect absorber with that gap, a film's efficiency would be 12.6%. That is as uncertain as the absorption near the edge.", "The shift exceeds the gap that it corrects, so the strength of the absorption near the edge is uncertain. Where that absorption is strong, the index is uncertain too, even at long wavelengths. In a magnet one shift for all transitions is crude, and those within an ion's own shell, which colour many such crystals, are missing. With uranium, spin–orbit coupling could lower the edge by anything from almost nothing to about 1.2 eV, and no value from this spectrum is corrected for that. If p, d or f levels of uranium form a band edge, spin–orbit coupling mixes them, which can brighten a weak or forbidden transition, though not one that parity forbids. r²SCAN misplaces the f levels of uranium, so the transitions from or to them are unreliable."]}, "run_times": {"this_property": ["HSE06 single point with band energies, 3 runs (8 atoms, 45 k-points, spin-polarised): from 5.0 min (bands at 1 k-point) to 11 min (bands at 8 k-points) on 16 vCPUs (Intel Xeon), summing to 25 min.", "PBEsol+U single point, 2 runs (8 atoms, 12 k-points, spin-polarised): 12 to 75 s each on 4 vCPUs (Intel Xeon).", "PBEsol+U search for the lowest filling of the orbitals (8 atoms, 12 k-points, spin-polarised, light settings): 3.2 min on 4 vCPUs (Intel Xeon).", "r²SCAN single point with independent-particle optics, 2 runs (8 atoms, 256 k-points, spin-polarised): 4.3 min (1 k-point for the optics, 30 empty bands) and 9.2 min (54 empty bands, k·p interpolation between the k-points) on 16 vCPUs (Intel Xeon).", "Together these used 11 vCPU-hours."]}}